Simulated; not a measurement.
{"formula": "Ba2LaSbO6", "space_group": "C2/m", "property": "Seebeck coefficient against doping and temperature", "of": {"carriers": "holes"}, "method": {"name": "Boltzmann equation at a constant relaxation time, on r²SCAN's bands with spin–orbit coupling", "program": "The DFT code and BoltzTraP2 26.3.1", "known_error": "In our only tests with gaps over 1 eV in r²SCAN, on three oxides and TiCoSb, whose gaps reach 2.2 eV, it fell short of all 14 measured coefficients, typically by a third."}, "notes": ["BoltzTraP2 interpolated the bands from 321 k-points that symmetry leaves distinct, and misses further points near the edges by about 1 meV.", "Each mass is that of one parabolic band with as many holes and the same conductivity or Seebeck coefficient.", "The values without an axis are for grains of all orientations side by side. In so low a symmetry the axes are the conductivity's principal ones, which are found anew at each doping and temperature.", "While one sign of carrier conducts, the coefficient depends on how the relaxation time changes with energy, and not on its length. The second set of values has scattering in proportion to the density of states, which in doped crystals missed measurements by more, nearly always falling short, and sometimes had the wrong sign.", "Doping only moves the Fermi level in the static crystal's bands, which is crude at 10²¹ per cm³. Phonon drag and polarons are left out, and whether the crystal can be so doped or so heated isn't calculated.", "The remaining notes are on the crystal's structure and ground state.", "The gap in r²SCAN is typically 20 to 30% too narrow, by our tests."], "caution": "Some of these results are doubtful; see the notes after them.", "values": {"net_doping_per_cm3": [1e+18, 1e+19, 1e+20, 1e+21], "seebeck_coefficient_microvolt_per_K": {"300 K": [801, 603, 404, 204], "600 K": [846, 648, 449, 250], "900 K": [885, 687, 489, 291]}, "seebeck_coefficient_with_scattering_by_density_of_states_microvolt_per_K": {"300 K": [770, 572, 374, 178], "600 K": [830, 632, 434, 236], "900 K": [882, 684, 485, 289]}, "seebeck_coefficient_by_axis_microvolt_per_K": {"best conducting": {"300 K": [807, 608, 410, 211], "600 K": [844, 646, 447, 247], "900 K": [878, 680, 482, 283]}, "second": {"300 K": [784, 586, 387, 187], "600 K": [852, 654, 455, 256], "900 K": [890, 692, 493, 296]}, "third": {"300 K": [812, 614, 415, 213], "600 K": [841, 643, 445, 247], "900 K": [889, 690, 492, 296]}}, "conductivity_over_relaxation_time_1e18_per_ohm_m_s": {"300 K": [0.0055, 0.055, 0.55, 5.6], "600 K": [0.0046, 0.046, 0.45, 4.4], "900 K": [0.0038, 0.038, 0.38, 3.7]}, "conductivity_over_relaxation_time_by_axis_1e18_per_ohm_m_s": {"best conducting": {"300 K": [0.0061, 0.061, 0.61, 6.3], "600 K": [0.0052, 0.052, 0.52, 5.0], "900 K": [0.0043, 0.043, 0.42, 4.1]}, "second": {"300 K": [0.0055, 0.055, 0.55, 5.3], "600 K": [0.0043, 0.043, 0.43, 4.2], "900 K": [0.0037, 0.037, 0.37, 3.7]}, "third": {"300 K": [0.0049, 0.049, 0.49, 5.2], "600 K": [0.0041, 0.041, 0.41, 3.9], "900 K": [0.0035, 0.035, 0.35, 3.4]}}, "fermi_level_below_the_valence_band_top_eV": {"300 K": [-0.18, -0.12, -0.06, 0.01], "600 K": [-0.41, -0.29, -0.17, -0.05], "900 K": [-0.66, -0.48, -0.3, -0.11]}, "conductivity_mass_in_electron_masses": {"300 K": [5.1, 5.1, 5.1, 5.0], "600 K": [6.2, 6.2, 6.2, 6.4], "900 K": [7.4, 7.4, 7.4, 7.6]}, "seebeck_mass_in_electron_masses": {"300 K": [11, 11, 11, 9.9], "600 K": [7.7, 7.7, 7.6, 7.3], "900 K": [6.9, 6.9, 6.9, 6.8]}, "highest_power_factor_over_relaxation_time_1e10_W_per_m_K2_s": {"300 K": 23, "600 K": 27, "900 K": 31}, "doping_at_that_power_factor_per_cm3": {"300 K": 1e+21, "600 K": 1e+21, "900 K": 1e+21}, "seebeck_coefficient_at_that_power_factor_microvolt_per_K": {"300 K": 204, "600 K": 250, "900 K": 291}, "gap_of_these_bands_eV": 4.8}, "structure": {"cell": {"a": 10.554, "b": 6.095, "c": 6.152, "beta": 125.24}, "sites": [["Ba", "4i", 0.2481, 0, 0.7441], ["La", "2a", 0, 0, 0], ["Sb", "2d", 0, 0.5, 0.5], ["O", "4i", 0.2721, 0, 0.2139], ["O", "8j", 0.0312, 0.2689, 0.3045]], "relaxed_in": "r²SCAN", "starting_structure": "a calculated one from the Materials Project"}, "ground_state": {"method": "r²SCAN", "program": "dft", "energy_above_hull_meV_per_atom": 0, "magnetic_order": "none"}, "notes_on_the_results": {"notes": ["The holes are so heavy that they may hop rather than move in bands, which the calculation assumes.", "The bands have a gap of 4.80 eV, against a gap of 4.79 eV without spin–orbit coupling. r²SCAN puts empty f bands too low and filled ones too high, so these results would be unreliable if the narrow f bands of La lay near a band edge, which this calculation doesn't tell.", "Within 0.3 eV of their top, the valence bands have maxima at the zone-boundary point k = (0.5, 0.5, −0.5) (2 valleys), at the zone-boundary point k = (1, 0, 0) (one valley, 0.03 eV lower), at Γ (one valley, 0.13 eV lower), at Γ (one valley, 0.17 eV lower) and further off at other points. Here k is in the reciprocal axes of the conventional cell. Valleys with a barrier of under 15 meV between them count as one.", "The highest power factor is sought among the dopings of 10¹⁷ to 10²¹ per cm³ that give the coefficient the carriers' own sign, and leave the Fermi level within 0.5 eV of the gap. At 300, 600 and 900 K it is still rising at one of those limits.", "The remaining notes are on the crystal's structure and ground state.", "The crystal's relaxation began in space group P2_1/c with 20 atoms in the primitive cell, and ended within 0.03 Å of the higher symmetry of space group C2/m."]}, "run_times": {"this_property": ["r²SCAN+SOC single point with band energies, 3 runs (10 atoms, 60 k-points): from 16 s (bands at 70 k-points) to 37 s (bands at 219 k-points) on 16 vCPUs (AMD EPYC), summing to 71 s.", "BoltzTraP2, band interpolation and Boltzmann transport (10 atoms, 15 bands, 321 irreducible k-points): 9 s on 4 vCPUs (AMD EPYC).", "BoltzTraP2, band interpolation and search for valleys (10 atoms, 15 bands, 321 irreducible k-points): 4 s on 4 vCPUs (AMD EPYC).", "Together these used 20 vCPU-minutes."]}}